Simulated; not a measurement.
{"formula": "CuScO2", "space_group": "P6_3/mmc", "property": "Seebeck coefficient against doping and temperature", "of": {"carriers": "electrons"}, "method": {"name": "Boltzmann equation at a constant relaxation time, on r²SCAN's bands with spin–orbit coupling", "program": "The DFT code and BoltzTraP2 26.3.1", "known_error": "In our only tests with gaps over 1 eV in r²SCAN, on three oxides and TiCoSb, whose gaps reach 2.2 eV, it fell short of all 14 measured coefficients, typically by a third. Our checks add no k-points between the lines that a note describes, so a value can occasionally be off by several times what they show, above all where many bands cross near an edge, as in a supercell."}, "notes": ["Each mass is that of one parabolic band with as many electrons and the same conductivity or Seebeck coefficient.", "The values without an axis are for grains of all orientations side by side.", "While one sign of carrier conducts, the coefficient depends on how the relaxation time changes with energy, and not on its length. The second set of values has scattering in proportion to the density of states, which in doped crystals missed measurements by more, nearly always falling short, and sometimes had the wrong sign.", "Doping only moves the Fermi level in the static crystal's bands, which is crude at 10²¹ per cm³. Phonon drag and polarons are left out, and whether the crystal can be so doped or so heated isn't calculated.", "The remaining notes are on the crystal's structure and ground state.", "r²SCAN binds monovalent Cu in oxides too weakly against divalent Cu and the metal, by about 0.1 eV for each Cu atom in our test against measurement. So it makes Cu₂O unstable against CuO and Cu, though the real one is stable.", "r²SCAN puts Cu's and Ag's filled d levels too high, so such a compound's gap is typically 0.8 to 1.5 eV too narrow, and can close."], "structure": {"cell": {"a": 3.216, "c": 11.351}, "sites": [["Cu", "2c", "1/3", "2/3", 0.25], ["Sc", "2a", 0, 0, 0], ["O", "4f", "1/3", "2/3", 0.0895]], "relaxed_in": "r²SCAN", "starting_structure": "a measured one from the Crystallography Open Database"}, "values": {"net_doping_per_cm3": [1e+18, 1e+19, 1e+20, 1e+21], "seebeck_coefficient_microvolt_per_K": {"300 K": [-601, -404, -217, -89], "600 K": [-717, -519, -324, -156], "900 K": [-781, -583, -387, -203]}, "seebeck_coefficient_with_scattering_by_density_of_states_microvolt_per_K": {"300 K": [-538, -341, -154, null], "600 K": [-639, -441, -248, -94], "900 K": [-703, -505, -310, -136]}, "seebeck_coefficient_by_axis_microvolt_per_K": {"a": {"300 K": [-596, -398, -210, -83], "600 K": [-708, -510, -316, -150], "900 K": [-773, -574, -378, -195]}, "c": {"300 K": [-611, -414, -227, null], "600 K": [-730, -532, -337, null], "900 K": [null, null, null, null]}}, "conductivity_over_relaxation_time_1e18_per_ohm_m_s": {"300 K": [0.024, 0.24, 2.4, 20], "600 K": [0.021, 0.21, 2.1, 20], "900 K": [0.02, 0.2, 1.9, 19]}, "conductivity_over_relaxation_time_by_axis_1e18_per_ohm_m_s": {"a": {"300 K": [0.023, 0.23, 2.2, 18], "600 K": [0.019, 0.19, 1.9, 17], "900 K": [0.017, 0.17, 1.7, 16]}, "c": {"300 K": [0.026, 0.26, 2.6, 25], "600 K": [0.025, 0.25, 2.5, null], "900 K": [null, null, null, null]}}, "fermi_level_above_the_conduction_band_bottom_eV": {"300 K": [-0.11, -0.05, 0.01, 0.13], "600 K": [-0.29, -0.17, -0.05, 0.11], "900 K": [-0.5, -0.32, -0.14, 0.07]}, "conductivity_mass_in_electron_masses": {"300 K": [1.2, 1.2, 1.2, 1.4], "600 K": [1.3, 1.3, 1.3, 1.4], "900 K": [1.4, 1.4, 1.4, 1.5]}, "seebeck_mass_in_electron_masses": {"300 K": [2.3, 2.3, 2.4, 3.1], "600 K": [2.8, 2.8, 2.9, 3.2], "900 K": [3.1, 3.1, 3.1, 3.3]}, "highest_power_factor_over_relaxation_time_1e10_W_per_m_K2_s": {"300 K": 16, "600 K": 48, "900 K": 76}, "doping_at_that_power_factor_per_cm3": {"300 K": 1e+21, "600 K": 1e+21, "900 K": 1e+21}, "seebeck_coefficient_at_that_power_factor_microvolt_per_K": {"300 K": -89, "600 K": -156, "900 K": -203}, "with_a_coefficient_of_at_least_100_microvolt_per_K": {"highest_power_factor_over_relaxation_time_1e10_W_per_m_K2_s": {"300 K": 15}, "doping_at_that_power_factor_per_cm3": {"300 K": 7e+20}, "seebeck_coefficient_at_that_power_factor_microvolt_per_K": {"300 K": -100}}, "gap_of_these_bands_eV": 2.56}, "ground_state": {"method": "r²SCAN", "program": "dft", "energy_above_hull_meV_per_atom": 12, "magnetic_order": "none"}, "notes_on_the_results": {"notes": ["The bands have a gap of 2.56 eV, against a gap of 2.57 eV without spin–orbit coupling.", "Within 0.3 eV of their bottom, the conduction bands have minima at M (3 valleys) and at Γ (one valley, 0.28 eV higher). Valleys with a barrier of under 15 meV between them count as one. Where two bands cross, the interpolation can make the crossing look like a valley.", "The sums count the calculated bands' states within 1.2 eV of the band edges, with BoltzTraP2's limit on the Fermi function's argument (fd._FD_XMAX) set to 60. For the second set, our script finds the mean squared velocity at each energy in bins of 0.005 meV, on up to eight randomly shifted k-meshes.", "BoltzTraP2 interpolated the bands from 279 k-points that symmetry leaves distinct, and misses further points near the edges by about 1 meV. The crystal's lattice planes lie up to 11.4 Å apart, so each k-point near a band edge was put on a line of 16 across the zone, at right angles to those planes. As a check, the sums were repeated with lines of half as many, and with a Fourier series that is smoother from one line to the next, each time with other random shifts. That changes the given tables of Seebeck coefficients and conductivities by 5% or less, with a coefficient's size taken as at least 86 μV/K and at most 500. Any that it changes by over 5%, or doesn't give, is null, as is an axis's coefficient wherever its conductivity is. So is any mass or power factor that rests on one, or itself changes by over 10%, or whose best doping isn't settled.", "The highest power factor is sought among the dopings of 10¹⁷ to 10²¹ per cm³ that give the coefficient the carriers' own sign, and leave the Fermi level within 0.5 eV of the gap. At 300, 600 and 900 K it is still rising at one of those limits. At 300 K its coefficient is under 100 μV/K in size, so the carriers' own conduction of heat would leave a poor thermoelectric."]}, "run_times": {"this_property": ["r²SCAN+SOC single point with band energies, 2 runs (8 atoms, 98 k-points): 6 s (bands at 95 k-points) and 7 s (bands at 57 k-points) on 16 vCPUs (AMD EPYC).", "r²SCAN+SOC single point with band energies (8 atoms, 98 k-points, bands at 169 k-points): 64 s on 4 vCPUs (Intel Xeon).", "BoltzTraP2, band interpolation and Boltzmann transport, 3 runs (8 atoms, 14 bands): from 19 s (155 irreducible k-points) to 28 s (279 irreducible k-points) on 4 vCPUs (Intel Xeon), summing to 70 s.", "BoltzTraP2, band interpolation and search for valleys (8 atoms, 14 bands, 116 irreducible k-points): 2 s on 4 vCPUs (AMD EPYC).", "Together these used 13 vCPU-minutes."]}}